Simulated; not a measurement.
{"formula": "Ca8Ag2Ga", "space_group": "Cm", "property": "plasma frequency and Fermi velocity", "method": {"name": "r²SCAN", "program": "The DFT code and BoltzTraP2 26.3.1", "known_error": "In our tests on 28 metals, its plasma frequencies missed the measured ones by 13% in the median and were mostly too high, most of all in the magnets Fe and FeSn, at 1.7 and 2.6 times the measured."}, "notes": ["BoltzTraP2 interpolated the bands from 1297 irreducible k-points. The sums over the Fermi surface are at 300 K, without spin–orbit coupling. The plasma frequency is Drude's, unscreened. All electrons are taken to have one mean free path λ, which isn't calculated. Correlations that make electrons heavier are left out.", "These are the figures of the magnetic order that is given, and can change much with that order."], "caution": "The crystal's structure or ground state is in some doubt; see the notes after the results.", "structure": {"cell": {"a": 9.1, "b": 13.656, "c": 6.38, "beta": 108.9}, "sites": [["Ca", "2a", 0, 0, 0], ["Ca", "2a", 0.2874, 0, 0.6341], ["Ca", "4b", 0.1359, 0.2869, 0.8095], ["Ca", "4b", 0.3501, 0.3716, 0.4002], ["Ca", "4b", 0.4357, 0.1304, 0.1988], ["Ag", "4b", 0.1518, 0.1866, 0.3285], ["Ga", "2a", 0.6403, 0, 0.9958]], "relaxed_in": "r²SCAN", "starting_structure": "a calculated one from the Alexandria database"}, "values": {"plasma_frequency_eV": 1.9, "rms_fermi_velocity_1e5_m_per_s": 2.81, "resistivity_times_mean_free_path_1e-16_ohm_m2": 41.5, "lowest_plasma_frequency_eV": 1.72, "highest_plasma_frequency_eV": 2.08, "resistivity_times_mean_free_path_along_best_axis_1e-16_ohm_m2": 34.0, "resistivity_times_mean_free_path_along_worst_axis_1e-16_ohm_m2": 51.1, "spin_polarisation_of_current_percent": 27}, "ground_state": {"method": "r²SCAN", "program": "dft", "energy_above_hull_meV_per_atom": 84, "magnetic_order": "ferromagnetic"}, "notes_on_the_results": {"notes": ["The plasma frequency is 2.08 eV at 11° from a, 1.88 along b and 1.72 at 11° from the normal to the ab plane, with a root mean square of 1.90.", "The resistivity times λ is 34.0 × 10⁻¹⁶ Ω m² at 13° from a, 42.8 along b and 51.1 at 13° from the normal to the ab plane, with a harmonic mean of 41.5.", "The mean plasma frequency is 1.15 eV for the spin of the positive moments and 1.51 eV for the spin of the negative moments, which add in squares. In these sums the two spins have 0.25 and 0.35 states per eV and atom, with root-mean-square velocities of 2.64 and 2.92 × 10⁵ m/s. With one relaxation time, the current's spin polarisation is 27%, in favour of the spin of the negative moments.", "The remaining notes are on the crystal's structure and ground state.", "DFT often gives a metal weak moments that the real one lacks, so this one's may not be real."]}, "run_times": {"this_property": ["r²SCAN single point with band energies, 8 runs (11 atoms, 252 k-points, spin-polarised): from 92 s (bands at 172 k-points) to 6.3 min (bands at 648 k-points) on 16 vCPUs, summing to 36 min.", "BoltzTraP2, band interpolation and Boltzmann transport, 4 runs (11 atoms, 15 bands): from 2 s (63 irreducible k-points) to 10 s (1,297 irreducible k-points) on 4 vCPUs (AMD EPYC), summing to 19 s.", "Together these used 9.6 vCPU-hours."]}}